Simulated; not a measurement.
{"formula": "CaCu2F9", "space_group": "P321", "property": "lattice thermal conductivity", "of": {"temperature_K": 300}, "method": {"name": "the phonons' Boltzmann equation with three-phonon, four-phonon and isotope scattering but none by spins, and wave-like tunnelling between branches, on forces from r²SCAN", "program": "The DFT code, phono3py 4.13 and FourPhonon 1.3, with our own scripts for the force constants", "known_error": "Our test against measurement left out runs that failed such a check."}, "notes": ["The crystal is taken as perfectly ordered, and any mixing of its elements on one kind of site, as in a solid solution, would usually lower the conductivity, and greatly if their masses differ widely.", "An element's sites are numbered in the order in which the structure lists them.", "Wavevectors q are in the reciprocal axes of the conventional cell.", "The remaining notes are on the crystal's structure and ground state.", "r²SCAN can choose the wrong magnetic order, or give one to a crystal that really has none."], "caution": "Some of these results are doubtful; see the notes after them.", "values": {"conductivity_W_per_m_K": null}, "structure": {"cell": {"a": 4.911, "c": 7.19}, "sites": [["Ca", "1a", 0, 0, 0], ["Cu", "2d", "1/3", "2/3", 0.3521], ["F", "3f", 0.6365, 0, 0.5], ["F", "6g", 0.0352, 0.365, 0.2032]], "relaxed_in": "r²SCAN", "starting_structure": "a calculated one, made by putting other elements into a structure from the Materials Project or the Crystallography Open Database and relaxing it with the learned potential PET-OMat"}, "ground_state": {"method": "r²SCAN", "program": "dft", "energy_above_hull_meV_per_atom": 77, "magnetic_order": "antiferromagnetic"}, "notes_on_the_results": {"notes": ["The conductivity isn't settled, since the fitted force constants miss the cubic forces by 35.6%, where the limit is 25%. That is a failure of the fit, which in a magnet or a metal can come of the electrons changing their state as the atoms move.", "Its phonons' widths are on average 9.0% of their frequencies, where we trust this perturbation theory only up to 8%. The solution itself came to 1.43 W/(m K), as a mean over directions. That and the figures below may be far off, and count as no values. In our tests, crystals that were too anharmonic mostly came out at 0.4 to 0.9 times their measured conductivities, but CuI at 4 times. The force constants were fitted to the forces in 58 randomly displaced supercells, without the long-range forces of Born charges, for which the crystal's gap in r²SCAN is too narrow.", "By direction, the solution came to 1.00 W/(m K) in the plane of a and b, and 2.30 along c.", "The forces are those of the antiferromagnetic state that was calculated, at 0 K. Its spins then have less symmetry than the crystal, so the fit averages the force constants over their domains, and misses the harmonic forces by 9.8%. Heat that the spins carry is left out, and so is their scattering of phonons. That scattering would lower the lattice's part, above all where the spins are disordered. In our test at 300 K, MnF₂, MnO and MnTe, and NiO and Fe₂O₃ with a U, came out at 0.7 to 1.4 times their measured conductivities, but Cr₂O₃ at 3.4 times.", "The heat capacity is 2.82 MJ/(m³ K). In displacements as large as classical thermal motion's, the cubic forces are 22% of the harmonic ones. The strongest bonds set that figure, which says little of a loosely held atom. Over all the modes, most of which carry little heat, the phonons' widths are on average 9.0% of their frequencies. Four-phonon collisions make 21% of the scattering of those that carry the heat.", "Half of the heat is carried by phonons below 41 cm⁻¹, and nine tenths below 141, in a spectrum that reaches 585 and whose widest gap runs from 375 to 493. Half is carried by free paths of over 7.4 nm, in modes that hold 0.65% of the heat capacity. Half is carried by phonons that are faster than 2.4 km/s, and half by those that live longer than 2.9 ps. These medians follow whichever modes still carry the heat, so more scattering can raise them. Those figures are of the mean over directions. In the worst one, half of the heat is carried by modes that hold 0.54% of the heat capacity, and the carriers' velocities have a median component that way of 1.2 km/s, and their lifetimes a median of 2.3 ps. In the best, those are 0.35%, 2.3 km/s and 3.3 ps.", "By frequency, in steps of 25 cm⁻¹ from zero, the shares of the heat are 25, 38, 14, 6, 4, 4, 2, 1 and 1%, with 4% above 225. By branch, counted from the lowest at each wavevector, the first 6 carry 27, 26, 26, 3, 2 and 2%, and the other 30 together 14%.", "These are the 8 modes with the largest shares of the heat on this mesh of 847 wavevectors, each with its number of equivalent wavevectors, its frequency, speed and lifetime, and their joint share: branch 2 at q = (1/11, 0, 0), ×6, 18 cm⁻¹, 3.4 km/s, 15 ps, 6.8%; branch 3 at q = (1/11, 0, 0), ×6, 26 cm⁻¹, 4.3 km/s, 7.9 ps, 5.8%; branch 1 at q = (1/11, 0, 0), ×6, 11 cm⁻¹, 3.2 km/s, 12 ps, 4.8%; branch 3 at q = (0, 0, 1/7), ×2, 34 cm⁻¹, 5.0 km/s, 13 ps, 4.5%; branch 2 at q = (0, 1/11, 1/7), ×6, 24 cm⁻¹, 3.0 km/s, 11 ps, 3.5%; branch 3 at q = (1/11, 0, 1/7), ×6, 42 cm⁻¹, 4.3 km/s, 4.9 ps, 3.2%; branch 1 at q = (0, 1/11, 1/7), ×6, 14 cm⁻¹, 2.8 km/s, 9.2 ps, 2.5%; branch 1 at q = (1/11, 1/11, 1/7), ×12, 24 cm⁻¹, 2.7 km/s, 4.5 ps, 1.9%. The modes nearest Γ also stand for the longer waves that the mesh misses, so their shares, and those of the lowest frequencies, depend on the mesh. The four-phonon rates are sampled at random, so the lifetime and share of a mode that is scattered mostly that way can be far off.", "It would be 18% higher without four-phonon scattering, the same with one isotope of each element, and the same by relaxation times, which treat every collision as resisting the flow. Tunnelling between modes gives 39% of it, or 0.56 W/(m K), which is left out of the shares of the heat above. Our own correction for the longest sound waves, which phono3py's mesh samples poorly, gives 9% of the conductivity. In grains of 100 nm, whose walls scatter every phonon, it is 1.30 W/(m K), or 91% as much. That includes 0.56 W/(m K) of tunnelling, which was calculated again with the walls' scattering added to the modes' widths. Of the heat in those grains, tunnelling aside, half is carried below 45 cm⁻¹ and nine tenths below 152, and the lowest three branches carry 76%. With tunnelling, the conductivity within such a grain is 0.93 W/(m K) along a, 0.93 along b and 2.04 along c. Tunnelling isn't calculated again for the mean values without four-phonon scattering and with one isotope of each element, but is held at 0.56 W/(m K).", "By the fitted force constants, the lowest optical mode at Γ is 88 cm⁻¹, with 83% of its kinetic energy on F (82% on F2) and 11% on Cu; and the lowest mode of the waves that double the cell, at A, is 44 cm⁻¹, moving the atoms mostly perpendicular to c, with 72% of its kinetic energy on F (60% on F2 and 13% on F1) and 25% on Cu. A mode can be low because its atoms are heavy, so these shares needn't show which atom is held most loosely.", "At 300 K its phonons are strongly damped. Heat then also shifts their frequencies, which is left out, and can change the value by a third or more.", "A separate calculation of its harmonic spectrum, by frozen waves, found no imaginary mode at its own wavevectors.", "The remaining notes are on the crystal's structure and ground state.", "In its magnetic order, a distortion strains the crystal by up to 2.0% and shifts atoms by up to 0.06 Å, which is averaged out in the structure that is given.", "Without a U, the gap in r²SCAN of a compound with moments on an open d shell can be several times too narrow."]}, "run_times": {"this_property": ["Drawing of randomly displaced supercells: 2 s on 4 vCPUs (AMD EPYC).", "r²SCAN single point, 62 runs (spin-polarised): from 71 s (72 atoms, 18 k-points) to 9.2 min (120 atoms, 18 k-points) on 16 vCPUs (Intel Xeon), summing to 3.5 h.", "phono3py and FourPhonon, phonon Boltzmann transport with three-phonon scattering and randomly sampled four-phonon processes, after a fit of force constants to given forces (12 atoms, 847 three-phonon q-points): 5.9 min on 16 vCPUs (Intel Xeon).", "Together these used 57 vCPU-hours."]}}